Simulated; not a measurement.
{"formula": "SrErCuS3", "space_group": "Cmcm", "property": "surface energy and band edges", "of": {"face": "(0 0 1)", "termination": "half a plane of SrCuS, with S at 1.84 Å beneath it as cut"}, "method": {"name": "r²SCAN on a slab, with HSE06 for the band edges that are marked so", "program": "our DFT code", "known_error": "In our tests on ten faces, ionisation energies were on average 0.4 eV off in HSE06 and 0.8 in r²SCAN, and up to 1.1 and 1.7 too low (MgO), and seven faces' affinities 0.3 and 0.4 eV off on average, and up to 0.9 and 1.2; the surface energy is untested."}, "notes": ["The band edges are the crystal's own, and leave out the face's states in the gap.", "The cut leaves half of one plane on each side, and a face that ends in a whole plane can have very different values.", "The cut breaks 11.8 Sr–S (3.08 to 3.53 Å), 3.9 Cu–S (2.31 Å) and 3.9 Er–S (2.71 Å) bonds per nm², besides 7.9 Er–Cu (3.21 Å) contacts, for the two new faces together.", "The band edges leave out the 4f levels of Er, which may really lie in the gap and set the ionisation energy or the affinity.", "The slab is bare and stoichiometric. A learned potential (PET-OMat) chose its cut and starting positions, from which r²SCAN relaxed it, with its middle held. A reconstruction may have been missed.", "The remaining notes are on the crystal's structure and ground state.", "Er is calculated as trivalent, with its 4f electrons held in the core, so their moment and levels are left out. Its PAW file is pslibrary's, regenerated with an added f projector that was set by agreement with VASP.", "r²SCAN puts Cu's and Ag's filled d levels too high, so such a compound's gap is typically 0.6 to 1.1 eV too narrow, and can close."], "values": {"surface_energy_J_per_m2": 0.71, "ionisation_energy_eV": 4.83, "electron_affinity_eV": 3.28, "ionisation_energy_hse06_eV": 5.39, "electron_affinity_hse06_eV": 3.15, "gap_at_face_eV": 1.13, "filled_surface_states_above_valence_top_eV": 0.42, "tensile_surface_stress_averaged_over_directions_N_per_m": -0.2, "outer_atoms_move_out_from_slab_middle_A": {"Sr": -0.68, "S": 0.05, "Cu": -0.3}}, "structure": {"cell": {"a": 3.91, "b": 12.998, "c": 10.105}, "sites": [["Sr", "4c", 0, 0.2517, 0.25], ["Er", "4a", 0, 0, 0], ["Cu", "4c", 0, 0.5277, 0.25], ["S", "4c", 0, 0.9249, 0.25], ["S", "8f", 0, 0.3646, 0.5675]], "relaxed_in": "r²SCAN", "starting_structure": "a measured one from the Crystallography Open Database", "slab": {"atoms": 72, "thickness_A": 30.3, "surface_cell": {"a": 3.91, "b": 13.0, "gamma": 90.0}}}, "ground_state": {"method": "r²SCAN", "program": "our DFT code", "energy_above_hull_meV_per_atom": 0, "magnetic_order_without_4f_moments": "none"}, "run_times": {"this_property": ["The learned potential PET-OMat, first guess at the structure, which DFT may not use (12 atoms): 10 s on 4 vCPUs (AMD EPYC).", "The learned potential PET-OMat, screening and relaxations of candidate slabs, 3 runs (at most 128 atoms): from 54 s (1 face) to 5.7 min (13 faces) on 16 vCPUs (AMD EPYC), summing to 7.5 min.", "Our DFT code, r²SCAN relaxation in a fixed cell, 6 runs (cell with vacuum): from 24 s (48 atoms, 4 k-points, 4 steps) to 89 s (72 atoms, 10 k-points, 7 steps) on 16 vCPUs (AMD EPYC), summing to 4.5 min.", "Our DFT code, r²SCAN single point, 7 runs (cell with vacuum): from 15 s (48 atoms, 4 k-points) to 59 s (72 atoms, 12 k-points) on 16 vCPUs (AMD EPYC), summing to 4.0 min.", "Our DFT code, r²SCAN single point, 6 runs: from 19 s (12 atoms, 54 k-points) to 73 s (36 atoms, 5 k-points, cell with vacuum) on 4 vCPUs (Intel Xeon), summing to 4.7 min.", "Our DFT code, r²SCAN single point with band energies, 3 runs (cell with vacuum): from 75 s (72 atoms, 6 k-points, bands at 14 k-points) to 3.0 min (72 atoms, 12 k-points, bands at 21 k-points) on 16 vCPUs (AMD EPYC), summing to 5.8 min.", "Our DFT code, r²SCAN single point with band energies, 2 runs (12 atoms, bands at 1 k-point): 12 s (24 k-points) and 13 s (48 k-points) on 4 vCPUs (Intel Xeon).", "Our DFT code, HSE06 single point, 4 runs: from 46 s (12 atoms, 48 k-points) to 1.8 h (48 atoms, 4 k-points, cell with vacuum) on 16 vCPUs (AMD EPYC), summing to 2.5 h.", "Together these used 46 vCPU-hours.", "These runs were for 3 cuts of its faces together."]}}